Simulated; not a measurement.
{"reaction": "Al(OiPr)3 + H2S → Al(OiPr)2(SH) + iPrOH", "what": "Exchange of OiPr in triisopropoxoaluminium with H2S, in the gas", "ligands": {"OiPr": "isopropoxo", "SH": "sulfanyl"}, "about": "Each species is calculated as one uncharged molecule in vacuum, in its lowest form found, whatever its form in a real solid, liquid or vapour. Molecules are chosen to fill series, and some have never been made.", "series": ["Exchange of OiPr in M(OiPr)3 with H2S, in the gas", "Exchange of X in AlX3 with H2S, in the gas", "Exchange of OiPr in Al(OiPr)3 with a co-reactant, in the gas"], "method": {"program": "The DFT code, in Gaussian basis sets, with all electrons and scalar relativity (X2C).", "structures": "Shapes, conformers and spins were searched with the learned potential OrbMol-v2. The lowest few of each spin were then relaxed in PBE0-D3(BJ), which also gave the harmonic vibrations. That used x2c-TZVPPall on C and H, and the energies' basis on other atoms.", "energies": "Single points on those structures, each with a search for lower electronic states, in x2c-TZVPPall (quadruple zeta from K on) with added diffuse functions, and with no counterpoise correction. Open shells are unrestricted, and so is a singlet where that lowers it. Each species has the spin that is lowest in ωB97M-V, which is the main method. ωB97M(2) is a double hybrid.", "CCSD(T)": "On restricted Hartree–Fock orbitals, in x2c-TZVPPall, plus MP2's change on going to x2c-QZVPPall with added diffuse functions. Hf to Hg instead have cc-pwCVTZ-PP and cc-pwCVQZ-PP, with core potentials. The valence is correlated, with any shells just under it, and the rest is frozen. It isn't extrapolated to a complete basis.", "thermal_terms": "An ideal gas at 1 bar, of rigid rotors with PBE0-D3(BJ)'s unscaled harmonic vibrations. The entropy of modes under about 100 cm⁻¹ is damped by Grimme's formula. Only one conformer counts, so entropies and free energies of floppy molecules are rough. All the methods share these terms, and the spin–orbit shift.", "charges_and_bond_orders": "Intrinsic charges and spin populations come from the DFT code's own form of intrinsic atomic orbitals, and bond orders are Wiberg–Mayer indices in similar orbitals.", "spin_orbit_coupling": "Only degenerate radicals' first-order lowering is counted, from their PBE0 orbitals, or for a free atom from the DFT code's built-in PBE atom."}, "check_against_measurements": "This reaction counts as unchecked, as the check had too few cases like it. On 30 measured exchange enthalpies (nearly all the mean, per ligand, of replacing all of a centre's halides, methyls or hydrides with HF or water), ωB97M-V is off by a mean of 5 kJ/mol (11%), and passes the marks that were set beforehand.", "check_of_the_search": "Of 139 random reactions that were searched again, with 2.5 times the effort and other random starts, 0 of 263 species and 2 of 32 saddles came out over 4 kJ/mol lower. The largest fall in a barrier was 41 kJ/mol (13%). The reaction enthalpies moved by a mean of 0.1 kJ/mol (0.04%). That leaves out 1 whose repeat hadn't ended.", "products_less_reactants": {"enthalpy_at_298_K_kJ_per_mol": {"ωB97M-V": 27.8, "PBE0-D3(BJ)": 18.4, "r²SCAN-D4": 25.7, "ωB97M(2)": 26.1, "CCSD(T)": 28.4}, "agreement": "The 5 values agree on its sign. They span 10 kJ/mol, or 36% of ωB97M-V's.", "its_parts_kJ_per_mol": {"ωB97M-V electronic energy": 20.6, "spin–orbit shift": 0.0, "PBE0-D3(BJ) zero-point energy": 9.7, "heating to 298 K": -2.5}, "PBE0-D3(BJ)_entropy_at_298_K_J_per_mol_K": 44, "ωB97M-V_Gibbs_energy_at_1_bar_kJ_per_mol": {"298 K": 15, "500 K": 4, "700 K": -8}, "D3(BJ)_dispersion's_part_of_PBE0's_value_kJ_per_mol": 3.9}, "barrier": {"path": "One step, in the reactant's spin, in which one molecule of the co-reactant binds to the centre, and passes a hydrogen to the leaving ligand's donor atom. No other mechanism was searched, and one may be faster. Any complex of the two reactants isn't calculated here. Where a Lewis acid meets a base such as NH3 or H2O, the barrier from their complex can be higher by 100 kJ/mol or more.", "search": "It's the lowest found in 48 tries with the learned potential OrbMol-v2, refined in PBE0-D3(BJ). Only the potential's own saddle, which lies close by, was followed downhill to both sides.", "check_against_measurements": "This kind of step is unchecked, as the check had no such case. A check on 9 measured activation energies (of β-hydride elimination from alkyls of B, Al and Ga, and of the decay of SiH4, Si2H6 and GeH4) missed its marks, as only 5 gave a saddle in PBE0. With ωB97M-V added for such saddles, 9 of the same cases give one, and ωB97M-V is off by a mean of 10 kJ/mol (6.3%), and most on Si2H6, whose saddle lies under its products. Its changes between like molecules are 83% off, and too few are clear for a verdict.", "notes": ["The saddle lies below the separate reactants, which first bind to each other.", "In enthalpy the saddle lies below the separate products, so parting those takes more than this barrier."], "from_the_separate_reactants_to_the_saddle_without_tunnelling": {"enthalpy_at_298_K_kJ_per_mol": {"ωB97M-V": -21.3, "PBE0-D3(BJ)": -38.0, "r²SCAN-D4": -38.9, "ωB97M(2)": -19.1, "CCSD(T)": -19.2}, "agreement": "The 5 values agree on its sign. They span 20 kJ/mol, or 93% of ωB97M-V's.", "its_parts_kJ_per_mol": {"ωB97M-V electronic energy": -18.5, "spin–orbit shift": 0.0, "PBE0-D3(BJ) zero-point energy": 1.5, "heating to 298 K": -4.3}, "PBE0-D3(BJ)_entropy_at_298_K_J_per_mol_K": -154, "ωB97M-V_Gibbs_energy_at_1_bar_kJ_per_mol": {"298 K": 25, "500 K": 56, "700 K": 87}, "D3(BJ)_dispersion's_part_of_PBE0's_value_kJ_per_mol": -19.1}, "saddle_in_PBE0-D3(BJ)": {"imaginary_wavenumber_cm⁻¹": 668, "breaking": [{"bond": "S–H", "length_Å": 1.51, "order": 0.63}, {"bond": "Al–O", "length_Å": 1.783, "order": 0.56}], "forming": [{"bond": "O–H", "length_Å": 1.411, "order": 0.26}, {"bond": "Al–S", "length_Å": 2.449, "order": 0.47}], "moving_hydrogen's_intrinsic_charge_e": 0.24, "centre's_intrinsic_charge_e": 1.26, "atoms_Å": "Al 0.000 0.000 0.000; C 1.618 -2.770 -0.805; C 0.578 -2.170 -1.735; C 1.223 -1.439 -2.899; O -0.291 -1.314 -1.037; H 2.252 -3.486 -1.332; H 2.258 -1.981 -0.400; H 1.134 -3.287 0.026; H -0.038 -2.985 -2.137; H 1.848 -0.623 -2.527; H 1.848 -2.113 -3.489; H 0.458 -1.019 -3.554; C 1.710 3.088 -0.379; C 2.102 1.903 0.485; C 1.735 2.130 1.940; O 1.528 0.724 -0.011; H 0.634 3.266 -0.306; H 1.959 2.895 -1.423; H 2.230 3.995 -0.061; H 3.191 1.777 0.422; H 0.659 2.304 2.039; H 2.005 1.263 2.545; H 2.252 3.004 2.343; C -1.912 1.737 -2.049; C -2.493 1.357 -0.702; C -3.468 0.201 -0.806; O -1.440 1.033 0.198; H -2.703 2.052 -2.732; H -1.400 0.880 -2.494; H -1.200 2.557 -1.948; H -3.006 2.227 -0.277; H -4.299 0.457 -1.466; H -3.879 -0.047 0.175; H -2.960 -0.679 -1.206; S -0.712 -0.632 2.256; H -1.518 0.337 1.423; H -1.385 -1.689 1.771"}}, "rates": {"method": "Transition-state theory for this one path, with no tunnelling or recrossing, for a free precursor molecule in 100 Pa of the co-reactant. It's capped where the step or its reverse would outrun the collisions of hard spheres 5 Å across. Where the two bind by over about 90 kJ/mol, most of the precursor can be held as their complex, and reacts more slowly than this. It's the forward rate alone, in the high-pressure limit, so a small molecule at a reactor's pressure can be far slower, and a surface far faster. The rates aren't checked against measurements, and an error of 10 kJ/mol changes one 8-fold at 300 °C. The methods share their entropies, whose error can be tenfold too, and isn't in the spread.", "200 °C": {"log10_of_the_rate_per_s": {"ωB97M-V": 4.3, "PBE0-D3(BJ)": 6.1, "r²SCAN-D4": 6.2, "ωB97M(2)": 4.0, "CCSD(T)": 4.0}, "spread_across_methods_in_powers_of_ten": 2.2, "in_ωB97M-V": {"set_by": "the saddle", "ΔH_kJ_per_mol": -21, "log10_of_the_prefactor_of_exp(−ΔH/RT)_per_s": 2.0}}, "300 °C": {"log10_of_the_rate_per_s": {"ωB97M-V": 3.9, "PBE0-D3(BJ)": 5.5, "r²SCAN-D4": 5.6, "ωB97M(2)": 3.7, "CCSD(T)": 3.8}, "spread_across_methods_in_powers_of_ten": 1.8, "in_ωB97M-V": {"set_by": "the saddle", "ΔH_kJ_per_mol": -20, "log10_of_the_prefactor_of_exp(−ΔH/RT)_per_s": 2.1}}, "400 °C": {"log10_of_the_rate_per_s": {"ωB97M-V": 3.7, "PBE0-D3(BJ)": 5.0, "r²SCAN-D4": 5.1, "ωB97M(2)": 3.6, "CCSD(T)": 3.6}, "spread_across_methods_in_powers_of_ten": 1.5, "in_ωB97M-V": {"set_by": "the saddle", "ΔH_kJ_per_mol": -19, "log10_of_the_prefactor_of_exp(−ΔH/RT)_per_s": 2.3}}}, "species": [{"species": "Al(OiPr)3", "name": "triisopropoxoaluminium", "formula": "C9H21AlO3", "spin": "singlet", "starts_relaxed": {"by the learned potential": 52, "by DFT, until clearly higher": 2}, "in_PBE0-D3(BJ)": {"bonds_to_the_centre": [{"ligand": "OiPr", "count": 3, "distances_Å": {"Al–O": 1.684}, "bond_order": 0.8, "relaxed_force_constant_N_per_m": 405, "ligand's_intrinsic_charge_e": -0.47}], "angles_degrees": {"O–Al–O": [120]}, "centre's_charge_e": {"intrinsic": 1.41, "Bader": 2.52}, "dipole_moment_D": 0.01, "highest_filled_level_eV": -7.8, "orbital_gap_eV": 7.45, "zero_point_energy_kJ_per_mol": 777.9, "entropy_at_298_K_J_per_mol_K": 552, "strongest_harmonic_infrared_bands_[cm⁻¹,km/mol]": [[1054, 268], [1210, 862], [3016, 128], [3121, 163], [3128, 150]], "atoms_Å": "Al 0.000 0.000 0.000; C 1.163 -3.183 -0.025; C 0.601 -2.482 -1.246; C 1.699 -1.982 -2.166; O -0.249 -1.423 -0.865; H 1.763 -4.049 -0.311; H 1.800 -2.498 0.543; H 0.355 -3.527 0.623; H -0.022 -3.193 -1.802; H 2.344 -1.278 -1.632; H 2.317 -2.808 -2.523; H 1.270 -1.475 -3.032; C 1.911 2.748 0.553; C 2.046 1.453 1.333; C 1.374 1.539 2.690; O 1.533 0.370 0.591; H 0.855 2.984 0.397; H 2.397 2.658 -0.420; H 2.372 3.579 1.090; H 3.113 1.246 1.484; H 0.309 1.756 2.568; H 1.479 0.595 3.227; H 1.817 2.331 3.298; C -2.811 1.042 -1.588; C -2.649 1.025 -0.079; C -3.339 -0.171 0.549; O -1.284 1.054 0.275; H -3.865 1.093 -1.868; H -2.385 0.133 -2.022; H -2.300 1.907 -2.015; H -3.093 1.940 0.330; H -4.411 -0.160 0.339; H -3.202 -0.165 1.632; H -2.921 -1.099 0.148"}}, {"species": "H2S", "name": "hydrogen sulfide", "formula": "H2S", "smiles": "S", "spin": "singlet"}, {"species": "Al(OiPr)2(SH)", "name": "diisopropoxo(sulfanyl)aluminium", "formula": "C6H15AlO2S", "spin": "singlet", "starts_relaxed": {"by the learned potential": 56, "by DFT, until clearly higher": 3}, "in_PBE0-D3(BJ)": {"bonds_to_the_centre": [{"ligand": "OiPr", "count": 2, "distances_Å": {"Al–O": 1.68}, "bond_order": 0.79, "relaxed_force_constant_N_per_m": 401, "ligand's_intrinsic_charge_e": -0.47}, {"ligand": "SH", "count": 1, "distances_Å": {"Al–S": 2.176}, "bond_order": 1.01, "relaxed_force_constant_N_per_m": 225, "ligand's_intrinsic_charge_e": -0.28}], "angles_degrees": {"O–Al–O": [121], "O–Al–S": [117, 122]}, "centre's_charge_e": {"intrinsic": 1.21, "Bader": 2.44}, "dipole_moment_D": 1.41, "highest_filled_level_eV": -7.51, "orbital_gap_eV": 6.98, "zero_point_energy_kJ_per_mol": 543.6, "entropy_at_298_K_J_per_mol_K": 497, "strongest_harmonic_infrared_bands_[cm⁻¹,km/mol]": [[673, 123], [1061, 123], [1211, 438], [1223, 189], [3125, 78]], "atoms_Å": "Al 0.000 0.000 0.000; C 0.183 -1.863 -2.901; C 1.217 -1.898 -1.793; C 2.466 -1.117 -2.154; O 0.669 -1.426 -0.585; H -0.112 -0.833 -3.121; H 0.580 -2.304 -3.818; H -0.708 -2.422 -2.609; H 1.501 -2.942 -1.615; H 3.187 -1.151 -1.336; H 2.221 -0.071 -2.356; H 2.940 -1.531 -3.046; C -1.474 -1.973 2.343; C -0.589 -0.786 2.671; C 0.810 -1.215 3.069; O -0.543 0.113 1.585; H -1.573 -2.637 3.205; H -2.471 -1.638 2.053; H -1.043 -2.547 1.518; H -1.038 -0.235 3.506; H 1.427 -0.343 3.291; H 0.786 -1.853 3.954; H 1.277 -1.776 2.255; S -0.201 1.768 -1.253; H -0.757 2.478 -0.257"}}, {"species": "iPrOH", "name": "isopropanol", "formula": "C3H8O", "smiles": "CC(C)O", "spin": "singlet"}], "run_times": ["search over shapes, conformers and spins, with the learned potential OrbMol-v2, 4 runs (3 to 34 atoms): 17 to 486 s each on 4 vCPUs (AMD EPYC).", "PBE0-D3(BJ) relaxations and vibrations, in the DFT code (34 atoms): 280 s on 16 vCPUs (AMD EPYC).", "single points in four functionals, with PBE0's charges and bond orders, in the DFT code, 2 runs (34 to 37 atoms): 145 to 188 s each on 16 vCPUs (AMD EPYC).", "PBE0-D3(BJ) relaxations and vibrations, in the DFT code, 2 runs (3 to 12 atoms): 8 to 21 s each on 4 vCPUs (AMD EPYC).", "single points in four functionals, with PBE0's charges and bond orders, in the DFT code, 2 runs (3 to 12 atoms): 10 to 40 s each on 4 vCPUs (AMD EPYC).", "PBE0-D3(BJ) relaxations and vibrations, in the DFT code (25 atoms): 379 s on 8 vCPUs (AMD EPYC).", "single points in four functionals, with PBE0's charges and bond orders, in the DFT code (25 atoms): 176 s on 8 vCPUs (AMD EPYC).", "CCSD(T) in a triple-zeta basis, and MP2 in a quadruple-zeta one, in the DFT code, 3 runs (25 to 37 atoms): 23 to 66 s each on one H200.", "CCSD(T) in a triple-zeta basis, and MP2 in a quadruple-zeta one, in the DFT code (3 atoms): 7 s on 4 vCPUs (AMD EPYC).", "CCSD(T) in a triple-zeta basis, and MP2 in a quadruple-zeta one, in the DFT code (12 atoms): 17 s on 8 vCPUs (AMD EPYC).", "search for the saddle point, with the learned potential OrbMol-v2 (37 atoms): 1,136 s on 4 vCPUs (AMD EPYC).", "PBE0-D3(BJ) saddle search and vibrations, in the DFT code (37 atoms): 233 s on 16 vCPUs (AMD EPYC)."]}